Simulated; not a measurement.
{"formula": "Cs2CaTe2", "space_group": "Ibam", "property": "orbital make-up of the electronic states", "method": {"name": "r²SCAN+rVV10, with Löwdin's projections of the states", "program": "our DFT code", "known_error": "In our tests on 61 crystals, our DFT code and VASP agreed within 0.05 eV on a centre and 1 point on a share nine times in ten, but another choice of orbitals often changes a share by 10 to 60% of itself, and typically moves a centre by 0.1 eV, or by 0.3 for an early metal's d and 0.7 for a metal's p."}, "notes": ["Our DFT code projects the states on free atoms' orbitals, made orthogonal by Löwdin's method, and our own script averages over energy, so counts and shares are approximate.", "A shell's centre is the mean energy of the middle 80% of its filled states, over all its element's atoms, and its marks are the means around their 10% and 90% points. Its count includes its share of the bonds, so a formally empty shell has one too.", "Energies are from the valence-band top, and states are counted down to −17 eV. A shell may have gaps between its marks, so its centre is a mean and needn't be a level. Weight in a distant band can pull a mark far out, and the centre too.", "The shares of the highest filled and the lowest empty state are means over any states that are degenerate with them. Those within 0.3 eV can differ, since a flatter band nearby can outweigh that state.", "The empty d shell of Ca is projected on for the shares, and not for the counts.", "The empty d shell of Cs isn't projected on, so the other atoms' shares take in part of that weight.", "The d shell of Ca is wide enough to take in part of the neighbours' states, so its weight in the filled states can be too high.", "These states are calculated without spin–orbit coupling, which would split Cs 5p and Te 5p.", "The remaining notes are on the crystal's structure and ground state.", "The gap in r²SCAN+rVV10 is typically 20 to 30% too narrow, by our tests."], "caution": "Some of these results are doubtful; see the notes after them.", "values": {"filled_shells": {"Cs 5p": {"electrons_per_atom": 6.0, "centre_eV": -8.41, "lower_mark_eV": -8.7, "upper_mark_eV": -8.2}, "Te 5s": {"electrons_per_atom": 1.8, "centre_eV": -9.35, "lower_mark_eV": -9.6, "upper_mark_eV": -8.3}, "Te 5p": {"electrons_per_atom": 5.4, "centre_eV": -0.77, "lower_mark_eV": -1.5, "upper_mark_eV": -0.4}}, "shares_within_0.3_eV_of_the_valence_band_top_percent": {"Te 5p": 94, "Ca 3d": 2, "the rest": 4}, "shares_within_0.3_eV_of_the_conduction_band_bottom_percent": {"Ca 3d": 14, "Te 5s": 14, "Te 5p": 2, "the rest": 70}, "shares_of_the_highest_filled_state_percent": {"Te 5p": 97, "the rest": 3}, "shares_of_the_lowest_empty_state_percent": {"Te 5s": 22, "Ca 3d": 1, "the rest": 76}}, "structure": {"cell": {"a": 8.305, "b": 15.386, "c": 7.681}, "sites": [["Cs", "8j", 0.1577, 0.3524, 0], ["Ca", "4a", 0, 0, 0.25], ["Te", "8j", 0.2034, 0.1066, 0]], "relaxed_in": "r²SCAN+rVV10", "starting_structure": "a calculated one from the Alexandria database"}, "ground_state": {"method": "r²SCAN+rVV10", "program": "our DFT code", "energy_above_hull_meV_per_atom": 46, "magnetic_order": "none"}, "notes_on_the_results": {"notes": ["The highest energy at which Cs 5p holds most of the states is −8.16 eV, and the next band begins 6.35 eV above that.", "The rest of the states lies in shells that aren't named, such as most elements' outer s, or in no orbital, as between the atoms. At the conduction-band bottom it is so large that the named shells are a poor description. Most metals' empty p shells aren't projected on, so their neighbours' counts and shares take in part of that weight."]}, "run_times": {"this_property": ["Our DFT code, r²SCAN+rVV10 single point with density of states, 2 runs (10 atoms, 4×4×4 k-mesh, 8×8×8 k-mesh for the density of states): 43 to 45 s each on 16 vCPUs (Intel Xeon).", "Of these, the runs added for the analysis of the shells (methods run: r²SCAN+rVV10) used 11 vCPU-minutes.", "Of these, the runs added for the analysis of the band edges (methods run: r²SCAN+rVV10) used 12 vCPU-minutes.", "A calculation may also rest on runs that weren't added for it."]}}